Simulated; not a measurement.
{"formula": "Y14ScZr", "space_group": "P4/mmm", "property": "magnetic ground state among collinear orders", "method": {"name": "r²SCAN", "program": "dft", "known_error": "On metals with no moment on V to Ni or in an f shell in our tests, it told rightly whether a magnet has a net moment or is an antiferromagnet in 4 of 7, gave moments to 7 of 18 that have no magnetic order, and made weak magnets' moments several times too large. Its competing phases and elements may have used any of our builds. Put on one zero, their energies agreed within 0.13 meV per atom in nine of ten, but about one magnetic run in fifty ended in another state."}, "notes": ["The moments are spins alone, and a site's is that within a sphere whose radius is about 0.4 of its atom's shortest bond.", "A label such as Y3 counts that element's sites, in the structure's order.", "r²SCAN can give a metal moments that are too large, or that the real one lacks, and can choose the wrong order."], "caution": "Some of these results are doubtful; see the notes after them.", "values": {"magnetic_order": "antiferromagnetic", "kind_of_order_is_decided_in_this_method": true, "net_moment_μB_per_formula_unit": 0.0, "site_moments_μB": {"Y3": [0.19, -0.19], "Y5": [0.04, -0.04], "Sc": [0.86, -0.86], "Zr": [1.17, -1.17]}, "list_of_orders": [{"order": "the ground state's order (spins opposed in all of the Y3–Zr pairs at 3.59 Å)", "energy_meV_per_magnetic_atom": -136}, {"order": "another order (0.6 μB on only 2/7 of the Y, no moment on Sc and no moment on Zr)", "energy_meV_per_magnetic_atom": -65}, {"order": "spins opposed in all of the Sc–Y1 pairs at 5.00 Å (no moment on Zr)", "energy_meV_per_magnetic_atom": -25}, {"order": "spins opposed in all of the Y4–Zr pairs at 6.16 Å (0.1 μB on Sc)", "energy_meV_per_magnetic_atom": 0}]}, "structure": {"cell": {"a": 7.16, "c": 10.057}, "sites": [["Y", "1a", 0, 0, 0], ["Y", "1c", 0.5, 0.5, 0], ["Y", "2e", 0, 0.5, 0.5], ["Y", "2f", 0, 0.5, 0], ["Y", "8r", 0.2516, 0.2516, 0.2554], ["Sc", "1b", 0, 0, 0.5], ["Zr", "1d", 0.5, 0.5, 0.5]], "relaxed_in": "r²SCAN", "starting_structure": "a calculated one from the Alexandria database"}, "ground_state": {"method": "r²SCAN", "program": "dft", "energy_above_hull_meV_per_atom": 86}, "notes_on_the_results": {"notes": ["By their coarse meshes of k-points, the list's energies can be several meV off.", "Spins are opposed in all of the Sc–Zr pairs at 5.06 Å and in none of the Sc–Sc pairs at 7.16 Å.", "This is the lowest state found from seven collinear starts. The list's distances and energies, per Sc or Zr atom, are from rougher runs with fewer k-points, on the structure relaxed from parallel spins. With the two compared states relaxed and with the full k-points, this state lies 142 meV per Sc or Zr atom below the state that parallel spins led to. Some spins of a parallel start turned over by themselves, so there is no relaxed parallel state to compare with. The list leaves out further states, from +0.9 up."]}}